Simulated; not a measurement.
{"formula": "Sc3MgN", "space_group": "Cm", "property": "orbital make-up of the electronic states", "method": {"name": "r²SCAN, with Löwdin's projections of the states", "program": "our DFT code", "known_error": "In our tests on 61 crystals, our DFT code and VASP agreed within 0.05 eV on a centre and 1 point on a share nine times in ten, but another choice of orbitals often changes a share by 10 to 60% of itself, and typically moves a centre by 0.1 eV, or by 0.3 for an early metal's d and 0.7 for a metal's p."}, "notes": ["Our DFT code projects the states on free atoms' orbitals, made orthogonal by Löwdin's method, and our own script averages over energy, so counts and shares are approximate.", "A shell's centre is the mean energy of the middle 80% of its filled states, over all its element's atoms, and its marks are the means around their 10% and 90% points. Its count includes its share of the bonds, so a formally empty shell has one too.", "What a shell has below the lowest energy that is counted, as in the 2s bands of N, O and F, is left out, so its count can be short.", "Energies are from the Fermi level, and states are counted down to −12 eV. A shell may have gaps between its marks, so its centre is a mean and needn't be a level. Weight in a distant band can pull a mark far out, and the centre too.", "Densities of states are of both spins, and are converged to about 5%, except beside narrow peaks and in dips. Those at the Fermi level are averaged over about 0.1 eV, so beside a steep edge they take in its tail.", "The rest of the states lies in shells that aren't named, such as most elements' outer s, or in no orbital, as between the atoms. Most metals' empty p shells aren't projected on, so their neighbours' counts and shares take in part of that weight.", "The d shell of Sc is wide enough to take in part of the neighbours' states, so its weight in the filled states and at the Fermi level can be too high.", "The remaining notes are on the crystal's structure and ground state.", "r²SCAN can give a metal moments that are too large, or that the real one lacks, and can choose the wrong order."], "caution": "The crystal's structure or ground state is in some doubt; see the notes after the results.", "structure": {"cell": {"a": 21.26, "b": 3.223, "c": 5.604, "beta": 95.06}, "sites": [["Sc", "2a", 0, 0, 0], ["Sc", "2a", 0.1139, 0, 0.7033], ["Sc", "2a", 0.3678, 0, 0.7912], ["Sc", "2a", 0.4979, 0, 0.5009], ["Sc", "2a", 0.6141, 0, 0.2087], ["Sc", "2a", 0.7456, 0, 0.5842], ["Mg", "2a", 0.2428, 0, 0.0744], ["Mg", "2a", 0.8682, 0, 0.2888], ["N", "2a", 0.0543, 0, 0.3548], ["N", "2a", 0.5562, 0, 0.8519]], "relaxed_in": "r²SCAN", "starting_structure": "a calculated one from the Alexandria database"}, "values": {"filled_shells": {"Sc 3d": {"electrons_per_atom": 1.8, "centre_eV": -1.6, "lower_mark_eV": -4.6, "upper_mark_eV": -0.2}, "N 2p": {"electrons_per_atom": 4.2, "centre_eV": -4.31, "lower_mark_eV": -5.3, "upper_mark_eV": -3.5}}, "states_at_the_fermi_level_per_eV_per_atom": 0.68, "mean_states_per_eV_per_atom_in_ranges_from_the_fermi_level": {"−1.5 to 0 eV": 0.66, "−0.3 to 0 eV": 0.69, "0 to 0.3 eV": 0.69, "0 to 1.5 eV": 0.81}, "shares_at_the_fermi_level_percent": {"Sc 3d": 82, "N 2p": 1, "the rest": 17}, "states_at_the_fermi_level_per_eV_per_atom_of_its_element": {"Sc 3d": 0.93, "N 2p": 0.047}}, "ground_state": {"method": "r²SCAN", "program": "our DFT code", "energy_above_hull_meV_per_atom": 74, "magnetic_order": "antiferromagnetic", "kind_of_order_is_decided_in_this_method": false}, "notes_on_the_results": {"notes": ["Within 1.5 eV of the Fermi level the density of states, per eV and atom and averaged over about 0.1 eV, is highest (0.96) at +1.10 eV. Within 1.5 eV of the Fermi level it is lowest (0.39) at the lower end of that range.", "The remaining notes are on the crystal's structure and ground state.", "The crystal lies 74 meV per atom above another structure of this formula, one from Alexandria in space group Pm-3m.", "The magnetic order is undecided, since the lowest states are too close to rank with confidence."]}, "run_times": {"this_property": ["Our DFT code, r²SCAN single point with density of states, with its SCF unconverged (20 atoms, 484 k-points, 3,087-point k-mesh for the density of states, spin-polarised): 16 min on 16 vCPUs (Intel Xeon).", "Our DFT code, r²SCAN single point with density of states (20 atoms, 484 k-points, 3,087-point k-mesh for the density of states, spin-polarised): 15 min on 32 vCPUs (AMD EPYC).", "Together these used 12 vCPU-hours."]}}